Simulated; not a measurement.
{"formula": "HgGa4As4S", "space_group": "R3m", "property": "elastic stiffness", "method": {"name": "r²SCAN, from the stresses under strains of about 1% with the atoms relaxed, at 0 K", "program": "dft", "known_error": "In our tests of r²SCAN on semiconductors and insulators without moments, the bulk modulus was typically 6% from the measured one (167 crystals), and the shear modulus 4%, mostly too high (57)."}, "notes": ["The constants are the independent ones, in Voigt's notation, with x along a and y in the plane of a and b.", "The first three moduli are a polycrystal's, as Hill's means of Reuss's and Voigt's bounds, and they give the sound speeds and the Debye temperature. The hydrostatic bulk modulus is a single crystal's, in the limit of zero pressure. The minimum conductivity is Cahill's estimate of what vibrations alone would carry in the same solid fully disordered, at high temperature, and isn't the crystal's.", "An elastically stable crystal can still have unstable vibrations.", "The values leave out spin–orbit coupling."], "caution": "The crystal's structure or ground state is in some doubt; see the notes after the results.", "structure": {"cell": {"a": 4.024, "c": 49.834}, "sites": [["Hg", "3a", 0, 0, 0], ["Ga", "3a", 0, 0, 0.1982], ["Ga", "3a", 0, 0, 0.4004], ["Ga", "3a", 0, 0, 0.5968], ["Ga", "3a", 0, 0, 0.7993], ["As", "3a", 0, 0, 0.0511], ["As", "3a", 0, 0, 0.2475], ["As", "3a", 0, 0, 0.4497], ["As", "3a", 0, 0, 0.8486], ["S", "3a", 0, 0, 0.6426]], "relaxed_in": "r²SCAN", "starting_structure": "a calculated one, made by putting other elements into a structure from the Materials Project or the Crystallography Open Database and relaxing it with the learned potential PET-OMat"}, "values": {"bulk_modulus_GPa": 69.3, "shear_modulus_GPa": 40.2, "young_modulus_GPa": 101, "poisson_ratio": 0.26, "elastically_stable": true, "elastic_constants_GPa": {"C11": 127, "C12": 39.5, "C13": 35.7, "C33": 148, "C44": 35.2, "C14": -11.7}, "density_g_per_cm3": 5.78, "hydrostatic_bulk_modulus_GPa": 69.2, "bulk_modulus_bounds_GPa": [69.2, 69.4], "shear_modulus_bounds_GPa": [38.1, 42.3], "universal_anisotropy_index": 0.56, "bulk_over_shear_modulus": 1.72, "young_moduli_along_x_y_z_GPa": [104, 104, 133], "linear_compressibilities_along_x_y_z_per_TPa": [5.08, 5.08, 4.29], "longitudinal_sound_speed_km_per_s": 4.61, "transverse_sound_speed_km_per_s": 2.64, "mean_sound_speed_km_per_s": 2.93, "debye_temperature_K": 305, "minimum_lattice_thermal_conductivity_W_per_m_K": 0.67}, "ground_state": {"method": "r²SCAN", "program": "dft", "energy_above_hull_meV_per_atom": 13, "magnetic_order": "none"}, "notes_on_the_results": {"notes": ["The remaining notes are on the crystal's structure and ground state.", "Without spin–orbit coupling, a narrow gap in r²SCAN of a compound of Sb, Te, Hg or Tl can be too wide as well as too narrow."]}, "run_times": {"this_property": ["r²SCAN relaxation in a fixed cell for the elastic constants, 5 runs (10 atoms, 200 k-points): from 17 s (3 steps) to 39 s (5 steps) on 16 vCPUs (AMD EPYC), summing to 2.8 min."]}}